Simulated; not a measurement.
{"formula": "NbVSnC", "space_group": "P-3m1", "property": "plasma frequency and Fermi velocity", "method": {"name": "r²SCAN", "program": "The DFT code and BoltzTraP2 26.3.1", "known_error": "In our tests on 28 metals, its plasma frequencies missed the measured ones by 13% in the median and were mostly too high, most of all in the magnets Fe and FeSn, at 1.7 and 2.6 times the measured."}, "notes": ["BoltzTraP2 interpolated the bands from 654 irreducible k-points. The sums over the Fermi surface are at 300 K, without spin–orbit coupling. The plasma frequency is Drude's, unscreened. All electrons are taken to have one mean free path λ, which isn't calculated. Correlations that make electrons heavier are left out.", "These are the figures of the magnetic order that is given, and can change much with that order.", "The remaining notes are on the crystal's structure and ground state.", "r²SCAN puts grey tin, the reference for Sn, about 0.1 eV per atom too far below white tin, the metal (against the real difference in Mehl et al., arXiv:2010.07168). So a metal's formation energy can be about 0.1 eV too high for each Sn atom, as our fit to measured intermetallics also finds, with a wide scatter. That changes its energy above the hull only where elemental Sn is a competing phase."], "caution": "The crystal's structure or ground state is in some doubt; see the notes after the results.", "structure": {"cell": {"a": 3.193, "c": 13.36}, "sites": [["Nb", "2d", "1/3", "2/3", 0.0877], ["V", "2d", "1/3", "2/3", 0.43], ["Sn", "2d", "1/3", "2/3", 0.7361], ["C", "1a", 0, 0, 0], ["C", "1b", 0, 0, 0.5]], "relaxed_in": "r²SCAN", "starting_structure": "a calculated one, made by putting other elements into a structure from the Materials Project or the Crystallography Open Database and relaxing it with the learned potential PET-OMat"}, "values": {"plasma_frequency_eV": 4.52, "rms_fermi_velocity_1e5_m_per_s": 4.76, "resistivity_times_mean_free_path_1e-16_ohm_m2": 12.4, "lowest_plasma_frequency_eV": 2.63, "highest_plasma_frequency_eV": 5.21, "resistivity_times_mean_free_path_along_best_axis_1e-16_ohm_m2": 9.32, "resistivity_times_mean_free_path_along_worst_axis_1e-16_ohm_m2": 37.9}, "ground_state": {"method": "r²SCAN", "program": "dft", "energy_above_hull_meV_per_atom": 34, "magnetic_order": "antiferromagnetic", "kind_of_order_is_decided_in_this_method": false}, "notes_on_the_results": {"notes": ["The plasma frequency is 5.21 eV in the ab plane and 2.63 along c, with a root mean square of 4.52. On their own k-mesh, these sums have 0.51 states per eV and atom at the Fermi level.", "The resistivity times λ is 9.32 × 10⁻¹⁶ Ω m² in the ab plane and 37.9 along c, with a harmonic mean of 12.4.", "The remaining notes are on the crystal's structure and ground state.", "The magnetic order is undecided, since the lowest states are too close to rank with confidence. Only some starts reach its moments, and DFT often gives such a metal moments that the real one lacks, so this one's may not be real."]}, "run_times": {"this_property": ["r²SCAN single point with band energies, 8 runs (16 atoms, 486 k-points, spin-polarised): from 11 s (bands at 48 k-points) to 63 s (bands at 320 k-points) on 16 vCPUs (AMD EPYC), summing to 5.8 min.", "BoltzTraP2, band interpolation and Boltzmann transport, 4 runs (16 atoms, 18 bands): from 8 s (48 irreducible k-points) to 14 s (654 irreducible k-points) on 4 vCPUs (AMD EPYC), summing to 47 s.", "Together these used 96 vCPU-minutes."]}}